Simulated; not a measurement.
{"formula": "ZnWO4", "space_group": "P2/c", "property": "sound speeds, the Debye temperature, and rough estimates of the thermal conductivity", "method": {"name": "Christoffel's equation for sound, starting from the crystal as relaxed in BEEF-vdW", "program": "VASP 6.6.1", "run_in": "BEEF-vdW", "by_quantity": ["Debye temperature, longitudinal speed of sound, transverse speed of sound: BEEF-vdW, from the elastic constants"], "in_general": "The elastic constants, from strained cells in the ground state's own method, give the speeds and the Debye temperature. Cahill's model gives the conductivity of a glass, and Slack's formula a rough one for the crystal, with no scattering calculated and the anharmonicity guessed from Poisson's ratio. In our test on 51 measured crystals, with r²SCAN's elastic constants, Slack's was typically off by a factor of 2.6, either way. The ground state's own program gives the stresses. Our own scripts fit the elastic constants to them, and apply the published formulas."}, "structure": {"cell": {"a": 4.753, "b": 5.862, "c": 4.968, "beta": 90.9}, "sites": [["Zn", "2e", 0, 0.1865, 0.25], ["W", "2f", 0.5, 0.6822, 0.25], ["O", "4g", 0.2463, 0.1281, 0.5961], ["O", "4g", 0.2853, 0.3947, 0.0608]], "relaxed_in": "BEEF-vdW", "starting_structure": "a measured one from the Crystallography Open Database"}, "values": {"longitudinal_sound_speed_of_a_polycrystal_in_km/s": 4.68, "shear_sound_speed_of_a_polycrystal_in_km/s": 2.19, "Debye_mean_of_the_sound_speeds_in_km/s": 2.38, "highest_sound_speed_in_any_direction_in_km/s": 5.85, "lowest_sound_speed_in_any_direction_in_km/s": 1.12, "acoustic_impedance_of_a_polycrystal_in_MRayl": 35.1, "Debye_temperature_from_the_elastic_constants_in_K": 314, "least_lattice_thermal_conductivity_at_300_K_by_Cahill's_model_in_W/(m_K)": 0.89, "lattice_thermal_conductivity_at_300_K_by_Slack's_formula_in_W/(m_K)": 1.4}, "notes_on_the_results": {"notes": ["Sound, from the elastic constants by VASP's BEEF-vdW: in a polycrystal 4.68 km/s lengthwise and 2.19 in shear, from a bulk modulus of 116 GPa, a shear modulus of 35.9 GPa and a density of 7.52 g/cm³. Its acoustic impedance is 35.1 MRayl.", "The three waves' speeds in km/s are 5.15, 2.69 and 1.14 along a; 4.37, 2.54 and 1.12 along b; 5.84, 2.73 and 2.53 along c. Over all directions they range from 1.12 to 5.85.", "Debye temperature: 314 K, from a mean speed of 2.38 km/s, which is over the single crystal's directions and weights the slowest waves most.", "Cahill's model gives 0.89 W/(m K) at 300 K for the conductivity that its lattice would have as a glass, which is roughly the least that it could have.", "Slack's formula gives 1.4 W/(m K) at 300 K, for 12 atoms in the primitive cell and a Grüneisen parameter of 2.22, which is only guessed from Poisson's ratio, 0.36. No scattering of phonons was calculated."]}, "run_times": {"this_calculation": ["The learned potential PET-OMat, finite-difference Hessian to precondition DFT's relaxation, 9 runs (12 atoms): 9 to 13 s each on 4 vCPUs (AMD EPYC), summing to 1.8 min.", "VASP, BEEF-vdW relaxation in a fixed cell for the elastic constants, 9 runs (12 atoms, 150 k-points): from 3.6 min (2 steps) to 14 min (5 steps) on 16 vCPUs, summing to 73 min.", "Together these used 20 vCPU-hours."]}}